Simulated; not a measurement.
{"formula": "SbAs3Te6", "space_group": "P2_1/m", "property": "point defect", "of": {"defect": "As vacancy", "site": ["As", "2e", 0.583, 0.25, 0.6301]}, "method": {"name": "r²SCAN+rVV10 supercell at one k-point, searched from several starting structures in PBEsol, corrected for its size, and set against HSE06's band edges", "program": "VASP 6.6.1, with our DFT code for the band edges and the permittivity, and pydefect 0.10.1 for the correction", "known_error": "This sort of defect wasn't checked systematically, but donors' levels deeper than 0.1 eV were 0.4 eV from measured ones on average, and anion vacancies' 0.6 eV; formation energies were 0.5 eV off for Schottky and Frenkel pairs, nearly all in halides, and a like calculation of neutral oxygen vacancies was 0.8 eV off."}, "notes": ["Charges from +1 to −3 were calculated, in a supercell of 60 atoms whose images lie 12.1 Å apart. There, at one mean-value k-point, away from Γ, VASP relaxed 30 defect structures with PBEsol, and then, with r²SCAN+rVV10, the best at each charge that the defect held. A relaxation stops, often at its first step in the second functional, once it is predicted to gain under 4 meV more in the first or 8 meV in the second, and that gain is counted. One that runs out of steps may have up to 50 meV left. The size correction (after Kumagai and Oba) uses a static permittivity taken as 21 to 113 by axis. In our DFT code's perturbation theory with r²SCAN a polar vibration is too near zero in frequency to fix the permittivity, and that vibration is taken as real and very soft. Of three sites it is on the one that is lowest at a charge of −3, by 0.31 and 1.15 eV in PBEsol. Its other charges were started only there, and on another site its levels may differ.", "At a charge of −1 or above, the vacancy's holes can bond the anions around it in many ways. So further starting structures brought those anions together, or moved one towards the empty site. The most promising new structures, if any, were also relaxed in r²SCAN+rVV10, and count where it finds them clearly lower. A still lower one isn't ruled out.", "The remaining notes are on the crystal's structure and ground state.", "Without spin–orbit coupling, a narrow gap in r²SCAN+rVV10 of a compound of Sb, Te, Hg or Tl can be too wide as well as too narrow."], "caution": "Some of these results are doubtful; see the notes after them.", "values": {"host_band_gap_eV": 0.67, "stable_charges": [1, -3], "transition_levels": [{"charges": "+1/-3", "above_valence_band_eV": 0.29, "below_conduction_band_eV": 0.37}], "formation_energy_with_fermi_level_at_valence_band_top_eV": {"+1": 0.27, "-1": 1.13, "-3": 1.45}, "formation_energy_with_fermi_level_in_mid_gap_eV": 0.44, "growth_for_these_energies": {"favours_the_defect": "most", "chemical_potentials_from_elements_at_0_K_eV": {"As": -0.02}, "in_equilibrium_with": ["the phases into which the crystal would decompose, in its place", "elemental Te", "solid As₂Te₃ from the Materials Project"]}, "opposite_growth": {"chemical_potentials_from_elements_at_0_K_eV": {"As": 0.0}, "in_equilibrium_with": ["the phases into which the crystal would decompose, in its place", "elemental As"], "adds_to_formation_energy_eV": 0.02}}, "structure": {"cell": {"a": 12.136, "b": 4.08, "c": 13.205, "beta": 106.78}, "sites": [["Sb", "2e", 0.1647, 0.25, 0.4679], ["As", "2e", 0.363, 0.25, 0.9466], ["As", "2e", 0.583, 0.25, 0.6301], ["As", "2e", 0.9167, 0.25, 0.1557], ["Te", "2e", -0.0016, 0.25, 0.6368], ["Te", "2e", 0.1361, 0.25, 0.9863], ["Te", "2e", 0.2552, 0.25, 0.2878], ["Te", "2e", 0.5699, 0.25, 0.8961], ["Te", "2e", 0.612, 0.25, 0.4407], ["Te", "2e", 0.7276, 0.25, 0.214]], "relaxed_in": "r²SCAN+rVV10", "starting_structure": "a calculated one from the Alexandria database"}, "ground_state": {"method": "r²SCAN+rVV10", "program": "our DFT code", "energy_above_hull_meV_per_atom": 31, "magnetic_order": "none"}, "notes_on_the_results": {"notes": ["Aligned by the mean electrostatic potential, HSE06's valence-band top lies 0.13 eV below r²SCAN+rVV10's, and its conduction-band bottom 0.11 eV above r²SCAN+rVV10's, whose gap is 0.43 eV with the supercell's settings. These values leave out spin–orbit coupling, which narrows the ground state's gap by 0.07 eV. Unless it is said below, a deep level stays put while those edges move, so its depth changes by that edge's shift.", "The level (+1/−3) takes more than one electron at once (negative U), and there the charge 0 lies 0.37 eV higher by a hydrogen-like estimate, −1 lies 0.27 eV higher and −2 lies 0.28 eV higher by a hydrogen-like estimate.", "At a charge of −3, its 5 nearest Te (at first 2.63 to 3.06 Å away) move by up to 0.3 Å outwards and 0.1 Å inwards. At a charge of +1, one Te atom nearby moves 2.5 Å, into the empty site, and then has 4 Te at 2.95 to 3.02 Å.", "At a charge of −1 it or the atoms near it can rearrange, but the best such structure that was found misses being stable by 0.27 eV where it comes nearest: its 5 nearest Te (at first 2.63 to 3.06 Å away) move by up to 0.3 Å outwards and 0.7 Å inwards, and two Te have formed a bond of 2.77 Å.", "These energies put the crystal 31 meV per atom above its competing phases of other formulas, so it is taken as level with them, which narrows the chemical potentials' range or fixes them.", "With the Fermi level less than 0.19 eV below the conduction-band bottom its energy is below zero, so it would form until it had pushed the Fermi level back.", "At a charge of +1 it has in effect become Te on As's site beside a vacancy of Te. No barrier to that change was calculated, so a plain vacancy may persist, with other levels. Only the nearest neighbours are listed, so longer bonds may be left out.", "The remaining notes are on the crystal's structure and ground state.", "The ground state's band edges weren't searched for again with spin–orbit coupling, so its gap with that may be too wide."]}, "run_times": {"this_property": ["Our DFT code, r²SCAN single point, 2 runs (20 atoms): 11 s (18 k-points) and 24 s (60 k-points) on 4 vCPUs.", "Our DFT code, r²SCAN single point with band energies, 5 runs (20 atoms): from 20 s (36 k-points, bands at 4 k-points) to 2.5 min (42 k-points, bands at 81 k-points) on 4 vCPUs, summing to 4.7 min.", "Our DFT code, HSE06 single point with band energies (20 atoms, 30 k-points, bands at 8 k-points): 8.1 min on 32 vCPUs (AMD EPYC).", "Our DFT code, r²SCAN DFPT Γ-point phonons, permittivity and Born charges with their ground state (20 atoms, 60 k-points, 144-point k-mesh for the density and further k-points of its own for the field's response): 5.2 min on 16 vCPUs (AMD EPYC).", "pydefect, finite-size charge corrections, 33 runs: 2 to 3 s each on 4 vCPUs (AMD EPYC), summing to 90 s.", "Its runs, timed or not, include those on the perfect crystal, and any on an element, but not those behind its hull of competing phases."]}}